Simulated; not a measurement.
{"formula": "Si", "space_group": "Fd-3m", "property": "the band gap in the modified Becke–Johnson potential, a semilocal stand-in for a hybrid", "method": {"name": "the mBJ potential, starting from the crystal as relaxed in r²SCAN", "program": "VASP 6.6.1", "run_in": "mBJ", "in_general": "Tran and Blaha's potential (2009) is made for gaps. It is self-consistent on the ground state's structure and magnetic order, without spin–orbit coupling. In our tests against measured gaps, it erred by 0.2 eV without bias for 29 common s–p semiconductors, where r²SCAN was 0.55 too low. mBJ averaged 0.7 too low for wide-gap insulators, 0.4 for empty d shells and 1.3 for copper(I). Open d shells can be far off. VASP gives the potential and its levels, and our own scripts find the band edges.", "caveats": ["The authors of mBJ fitted its two parameters to the measured band gaps of 23 solids, and this crystal may have been among them."]}, "structure": {"origin_choice": 2, "cell": {"a": 5.444}, "sites": [["Si", "8a", 0.125, 0.125, 0.125]], "relaxed_in": "r²SCAN", "starting_structure": "a measured one from the Crystallography Open Database"}, "values": {"band_gap_in_mBJ_in_eV": 1.22, "excess_of_the_least_direct_gap_over_the_band_gap_in_mBJ_in_eV": 1.95}, "notes_on_the_results": {"notes": ["Band gap in mBJ, by VASP, on the structure that r²SCAN gave: 1.22 eV, indirect, from Γ to a point near k = (0.85, 0, 0). The least direct gap is 3.17 eV, at Γ. Here k is in the reciprocal axes of the conventional cell.", "The potential's strength c, which follows from the cell's mean of |∇ρ|/ρ, is 1.13. Becke and Johnson's own potential has c = 1.", "Band gap in r²SCAN itself, by our DFT code in the ground state: 0.77 eV, indirect, from Γ to a point near k = (0.86, 0, 0)."]}, "run_times": {"this_calculation": ["VASP, mBJ ground state and band-edge search (2 atoms, 432 k-points): 29 s on 16 vCPUs (AMD EPYC)."]}}